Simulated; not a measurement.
{"material": "amorphous SiO₂/largely crystalline HfO₂ with an oxide layer of 50% La and 50% Pr", "family": "dipole layers between amorphous silica and largely crystalline hafnia", "design": {"dopant": "Pr", "codopant": "La", "share": 50}, "added_cations_1e14_per_cm2": {"La": 3.63, "Pr": 3.63}, "method": "Learned potentials made this structure. NEP89 quenched the two films, and PET-MAD relaxed them, and then, with every mass set to 25 u, melted the middle of the stack at 5000 K, held it at 3200 K for 4.5 ps, cooled it to 1400 K in 9 ps and then to 100 K, and relaxed it. r²SCAN in our DFT code at 500 eV (PAW, Γ point, dipole correction) then relaxed it for up to 12 steps, towards 0.12 eV/Å. Atoms tagged 0 stayed where the potentials put them, and those tagged 2 moved as one body. The undoped stacks' and crystalline oxides' values were calculated beforehand in our DFT code, with the same PAW files. A threshold shift is the vacuum step of a blank, which is the same stack with a layer of HfO₂, less this stack's. The learned potential is poor for open 4f shells, so it melted La in place of Pr, and only the DFT relaxation tells the two apart. There Pr is trivalent, with its 4f electrons held in the core, so their levels are left out of the gap.", "check_against_measurements": "This method missed its check: for six elements, differences between mean shifts were 0.32 V off, where 0.25 was allowed and predicting no change gives 0.44. That supports a large change's direction, and not its size. The other quantities are unchecked. No measured shift was compared for Pr.", "limits": "There is no silicon channel, gate metal or fixed charge, and the layer was put at the interface by hand. The potentials have no explicit long-range electrostatics. PET-MAD's energies favour large dipoles more than r²SCAN's do, so it probably exaggerates differences between layers. The slab's free faces can set its gap. The melt's height is fixed by an assumed volume for each oxide, which the added thickness mostly repeats.", "note": "This is one small glass. Its step scatters from glass to glass by 0.6 to 1.2 V, depending on the layer, so only the mean of many is a prediction. A state's shares are as our DFT code divides it among the atoms, and another division would give other shares.", "caution": "Some of these results are doubtful; see the notes after them.", "zero_of_the_shifts": "The blank only adds HfO₂ to HfO₂, which should shift nothing, yet its vacuum step lies 0.26 ± 0.05 V from that of the stack with no layer, for an unknown cause. So the zero of these shifts is unsure by about that much, and those from the blank were mostly more negative than the measured ones.", "threshold_shift_of_all_cells_V": {"mean": -0.665, "standard_error": 0.074, "cells": 126, "mean_from_the_stack_with_no_layer": -0.4}, "r2SCAN": {"vacuum_step_hafnia_less_silica_eV": -0.949, "slab_gap_eV": 4.282, "highest_filled_state_shares": {"Si": 0.0, "O": 0.95, "Hf": 0.04, "La": 0.0, "Pr": 0.0}, "lowest_empty_state_shares": {"Si": 0.01, "O": 0.44, "Hf": 0.45, "La": 0.08, "Pr": 0.03}, "threshold_shift_V": -0.834, "largest_force_left_eV_per_angstrom": 0.109, "dopants": {"La": {"effective_coordination_number": 5.11, "oxygen_bond_angstrom": 2.441, "share_of_its_oxygens_on_Si": 0.3, "share_of_its_oxygens_on_Hf": 0.7}, "Pr": {"effective_coordination_number": 5.68, "oxygen_bond_angstrom": 2.441, "share_of_its_oxygens_on_Si": 0.52, "share_of_its_oxygens_on_Hf": 0.62}}, "Si_O_Si_bridges": 41, "oxygens_on_one_Si": 14, "O_O_bonds": 0}, "structure_from_the_learned_potentials": {"cell_angstrom": [10.5, 10.5, 30.0], "elements": "Si Si Si O O Si O Si O O O O O Si O Si O Si O O O Si O O Si O O O O O Si Si Si O Si Si O Si O O O O Si O Si O O O O O Si Si O O O Si Si O O O Si O O Si O O O O O O O O O O Hf O Hf Hf Hf O O Hf O O O O O O Hf Hf O Hf Hf O O Hf Hf O O Hf Hf Hf O O O Hf O Hf O Hf Hf O O O O O Hf O O Hf O O O O O O O O O O Hf O O O O O Hf O O Hf O O O Hf O O La O O Pr Pr O Pr O O O O La O O La O La Pr", "tags": "01111111100001010101110111110010001100111110011111000000000100001001011121112222112112211221212212122121211122121112112211112121121122212122222111111111111111111111", "positions_angstrom": [[6.223, 4.49, 6.778], [6.22, 4.625, 9.822], [8.241, 2.542, 10.908], [2.688, 0.798, 12.797], [8.685, 7.043, 14.63], [0.977, 5.684, 11.296], [2.535, 5.533, 11.742], [2.609, 7.451, 14.839], [1.307, 2.87, 17.135], [4.187, 0.811, 6.127], [7.568, 8.087, 6.229], [6.368, 3.982, 8.306], [7.666, 4.291, 6.03], [6.151, 9.812, 13.836], [9.73, 7.758, 7.71], [3.778, 1.615, 11.992], [4.166, 2.169, 8.321], [5.118, 1.784, 14.497], [9.373, 4.705, 7.964], [8.584, 2.696, 12.47], [5.128, 1.844, 12.891], [4.017, 8.434, 12.095], [4.89, 8.663, 6.582], [0.328, 9.736, 11.605], [7.278, 7.329, 15.412], [6.913, 6.094, 10.344], [6.585, 5.854, 15.401], [6.783, 9.083, 10.738], [3.679, 10.112, 8.421], [10.27, 10.38, 7.438], [7.282, 10.274, 9.696], [9.988, 9.17, 8.451], [6.169, 7.696, 7.038], [6.127, 0.39, 8.602], [6.238, 7.622, 10.234], [3.869, 4.596, 11.679], [9.416, 6.224, 5.68], [9.2, 7.764, 6.175], [9.451, 3.078, 10.01], [10.448, 5.199, 12.472], [5.074, 9.556, 12.641], [0.715, 7.238, 10.961], [1.21, 8.773, 10.692], [8.571, 9.499, 9.128], [10.389, 3.931, 8.977], [4.893, 7.444, 11.125], [7.755, 1.063, 10.539], [7.009, 3.617, 10.804], [0.816, 4.868, 9.879], [6.356, 2.706, 15.011], [9.216, 4.729, 6.334], [3.746, 9.859, 6.8], [6.428, 7.874, 8.661], [5.076, 3.48, 6.172], [2.205, 9.547, 6.26], [0.645, 10.102, 6.104], [0.906, 2.618, 6.435], [0.977, 9.071, 9.072], [0.717, 1.18, 5.632], [4.67, 4.739, 10.244], [3.995, 2.358, 6.701], [5.842, 6.102, 6.739], [2.51, 2.918, 6.309], [4.596, 0.791, 9.084], [4.355, 0.92, 10.641], [0.59, 2.769, 8.055], [10.373, 3.712, 5.758], [2.787, 8.902, 11.152], [10.183, 8.895, 5.409], [7.523, 0.193, 13.741], [1.186, 8.371, 20.664], [4.849, 4.856, 12.935], [9.778, 4.648, 22.769], [1.886, 0.447, 16.134], [10.48, 1.137, 16.688], [4.077, 3.645, 17.38], [1.028, 0.513, 23.062], [6.277, 8.422, 24.159], [2.773, 3.175, 24.161], [6.277, 9.896, 22.769], [6.398, 8.355, 14.492], [9.882, 2.145, 20.395], [6.277, 1.923, 22.576], [0.921, 0.698, 20.968], [3.846, 8.172, 19.194], [4.525, 1.879, 24.534], [1.027, 1.884, 24.534], [8.137, 1.144, 20.925], [6.217, 1.269, 20.263], [9.777, 3.177, 24.161], [2.778, 9.898, 22.775], [9.872, 7.083, 20.472], [6.274, 3.174, 24.16], [2.417, 0.597, 18.799], [1.027, 7.132, 24.534], [9.78, 8.426, 24.163], [3.138, 1.813, 17.009], [2.778, 1.926, 22.576], [6.488, 9.958, 19.406], [4.527, 0.512, 23.06], [4.525, 5.76, 23.054], [2.645, 6.963, 20.405], [6.28, 7.172, 22.572], [4.435, 5.973, 20.828], [8.023, 1.879, 24.532], [3.266, 9.268, 17.633], [2.607, 5.511, 18.869], [2.797, 1.7, 20.478], [8.028, 7.129, 24.528], [1.026, 5.765, 23.058], [0.541, 9.795, 19.436], [1.023, 4.326, 24.587], [10.311, 6.316, 18.701], [9.424, 3.68, 19.169], [1.326, 8.81, 17.899], [4.526, 4.32, 24.582], [8.317, 2.021, 14.375], [0.999, 5.82, 20.964], [9.783, 1.928, 22.577], [2.778, 8.424, 24.161], [6.748, 2.147, 18.571], [1.324, 3.079, 20.002], [1.161, 8.146, 14.819], [10.018, 0.984, 18.73], [8.025, 4.321, 24.583], [8.524, 1.903, 16.464], [9.78, 9.898, 22.774], [4.517, 0.343, 17.361], [8.748, 4.029, 14.682], [6.276, 4.646, 22.769], [4.438, 4.591, 19.124], [3.517, 8.003, 16.085], [4.528, 7.127, 24.528], [2.776, 7.175, 22.574], [9.788, 7.178, 22.575], [9.334, 8.754, 19.473], [8.026, 5.76, 23.056], [6.125, 5.426, 18.586], [2.774, 4.648, 22.772], [8.027, 0.51, 23.061], [4.529, 9.569, 24.586], [8.026, 9.57, 24.586], [1.029, 9.574, 24.591], [0.738, 4.517, 18.509], [8.081, 6.274, 20.86], [4.423, 0.508, 20.983], [6.308, 7.517, 20.042], [4.44, 2.865, 20.088], [5.342, 0.228, 14.95], [7.132, 10.49, 17.306], [4.57, 4.834, 15.254], [10.374, 4.97, 16.658], [10.076, 7.634, 16.674], [3.754, 2.415, 15.107], [3.22, 3.1, 11.67], [9.585, 9.927, 16.38], [10.352, 1.748, 14.64], [0.639, 4.167, 14.746], [7.52, 7.963, 16.883], [3.408, 7.757, 13.437], [7.785, 3.982, 17.451], [2.454, 5.828, 14.992], [0.947, 10.269, 13.692], [8.076, 5.297, 13.043]]}, "structure_after_r2SCAN": {"cell_angstrom": [10.5, 10.5, 30.0], "elements": "Si Si Si O O Si O Si O O O O O Si O Si O Si O O O Si O O Si O O O O O Si Si Si O Si Si O Si O O O O Si O Si O O O O O Si Si O O O Si Si O O O Si O O Si O O O O O O O O O O Hf O Hf Hf Hf O O Hf O O O O O O Hf Hf O Hf Hf O O Hf Hf O O Hf Hf Hf O O O Hf O Hf O Hf Hf O O O O O Hf O O Hf O O O O O O O O O O Hf O O O O O Hf O O Hf O O O Hf O O La O O Pr Pr O Pr O O O O La O O La O La Pr", "tags": "01111111100001010101110111110010001100111110011111000000000100001001011121112222112112211221212212122121211122121112112211112121121122212122222111111111111111111111", "positions_angstrom": [[6.223, 4.49, 6.778], [6.216, 4.621, 9.818], [8.235, 2.539, 10.881], [2.71, 0.738, 12.793], [8.746, 6.975, 14.552], [1.014, 5.65, 11.274], [2.566, 5.493, 11.728], [2.667, 7.338, 14.792], [1.316, 2.8, 17.033], [4.187, 0.811, 6.127], [7.568, 8.087, 6.229], [6.368, 3.982, 8.306], [7.666, 4.291, 6.03], [6.207, 9.746, 13.724], [9.73, 7.758, 7.71], [3.79, 1.569, 11.995], [4.166, 2.169, 8.321], [5.181, 1.69, 14.456], [9.373, 4.705, 7.964], [8.598, 2.716, 12.433], [5.171, 1.771, 12.854], [4.007, 8.418, 12.048], [4.89, 8.663, 6.582], [0.302, 9.643, 11.615], [7.323, 7.275, 15.296], [6.913, 6.083, 10.334], [6.64, 5.796, 15.298], [6.802, 9.063, 10.738], [3.679, 10.112, 8.421], [10.27, 10.38, 7.438], [7.278, 10.267, 9.695], [9.988, 9.17, 8.451], [6.169, 7.696, 7.038], [6.127, 0.39, 8.602], [6.24, 7.612, 10.228], [3.895, 4.552, 11.664], [9.416, 6.224, 5.68], [9.2, 7.764, 6.175], [9.441, 3.075, 9.986], [10.469, 5.168, 12.432], [5.067, 9.532, 12.584], [0.766, 7.191, 10.903], [1.214, 8.739, 10.673], [8.571, 9.499, 9.128], [10.389, 3.931, 8.977], [4.875, 7.428, 11.071], [7.756, 1.056, 10.532], [7.006, 3.612, 10.791], [0.852, 4.833, 9.862], [6.409, 2.618, 14.978], [9.216, 4.729, 6.334], [3.746, 9.859, 6.8], [6.428, 7.874, 8.661], [5.076, 3.48, 6.172], [2.205, 9.547, 6.26], [0.645, 10.102, 6.104], [0.906, 2.618, 6.435], [0.977, 9.071, 9.072], [0.717, 1.18, 5.632], [4.662, 4.71, 10.214], [3.995, 2.358, 6.701], [5.842, 6.102, 6.739], [2.51, 2.918, 6.309], [4.596, 0.791, 9.084], [4.358, 0.898, 10.633], [0.59, 2.769, 8.055], [10.373, 3.712, 5.758], [2.786, 8.903, 11.11], [10.183, 8.895, 5.409], [7.562, 0.146, 13.62], [1.201, 8.315, 20.566], [4.913, 4.798, 12.884], [9.792, 4.601, 22.643], [1.938, 0.366, 16.06], [10.507, 1.056, 16.597], [4.067, 3.603, 17.268], [1.043, 0.466, 22.936], [6.292, 8.375, 24.033], [2.788, 3.128, 24.035], [6.292, 9.849, 22.643], [6.467, 8.265, 14.314], [9.898, 2.077, 20.265], [6.291, 1.876, 22.45], [0.933, 0.64, 20.846], [3.864, 8.123, 19.083], [4.54, 1.832, 24.408], [1.042, 1.837, 24.408], [8.15, 1.072, 20.795], [6.242, 1.165, 20.107], [9.791, 3.13, 24.035], [2.793, 9.851, 22.649], [9.884, 7.026, 20.35], [6.288, 3.127, 24.034], [2.441, 0.519, 18.695], [1.042, 7.085, 24.408], [9.795, 8.379, 24.037], [3.164, 1.756, 16.933], [2.792, 1.879, 22.45], [6.51, 9.867, 19.262], [4.541, 0.465, 22.934], [4.539, 5.713, 22.928], [2.662, 6.914, 20.285], [6.295, 7.125, 22.446], [4.448, 5.915, 20.7], [8.037, 1.832, 24.406], [3.286, 9.216, 17.522], [2.616, 5.463, 18.753], [2.818, 1.636, 20.368], [8.042, 7.082, 24.402], [1.041, 5.718, 22.932], [0.568, 9.719, 19.328], [1.038, 4.279, 24.461], [10.284, 6.225, 18.594], [9.452, 3.61, 19.034], [1.349, 8.736, 17.788], [4.54, 4.273, 24.456], [8.381, 1.951, 14.3], [1.016, 5.768, 20.833], [9.798, 1.881, 22.451], [2.792, 8.377, 24.035], [6.767, 2.065, 18.432], [1.347, 3.009, 19.873], [1.189, 7.969, 14.829], [10.039, 0.901, 18.62], [8.04, 4.274, 24.457], [8.564, 1.809, 16.384], [9.794, 9.851, 22.648], [4.552, 0.295, 17.267], [8.785, 3.93, 14.685], [6.291, 4.598, 22.643], [4.447, 4.538, 19.008], [3.59, 7.929, 16.005], [4.543, 7.08, 24.402], [2.79, 7.128, 22.448], [9.802, 7.131, 22.449], [9.364, 8.678, 19.315], [8.04, 5.713, 22.93], [6.124, 5.359, 18.432], [2.788, 4.601, 22.646], [8.041, 0.463, 22.935], [4.544, 9.522, 24.46], [8.04, 9.523, 24.46], [1.044, 9.527, 24.465], [0.768, 4.455, 18.402], [8.098, 6.219, 20.74], [4.44, 0.448, 20.858], [6.32, 7.459, 19.886], [4.442, 2.806, 19.948], [5.435, 0.13, 14.901], [7.142, 10.448, 17.144], [4.654, 4.714, 15.198], [10.456, 4.962, 16.534], [10.08, 7.566, 16.617], [3.813, 2.322, 15.043], [3.236, 3.059, 11.686], [9.627, 9.86, 16.221], [10.404, 1.664, 14.545], [0.695, 4.104, 14.663], [7.533, 7.937, 16.757], [3.382, 7.738, 13.371], [7.835, 3.92, 17.307], [2.589, 5.708, 14.901], [0.991, 10.127, 13.689], [8.105, 5.224, 13.017]]}, "notes_on_the_results": {"known_limit": "Where our DFT code holds a lanthanide's 4f shell in the core, it uses pslibrary's PAW files with an added f projector. That projector was set by agreement with VASP, so a repeat in VASP isn't wholly independent. "}, "run_times": ["melt and quench of 2 cells with the learned potential PET-MAD, 64 runs (164 atoms): 2,612 to 6,873 s each on 4 vCPUs (AMD EPYC, Intel Xeon).", "r²SCAN relaxation in our DFT code, 126 runs (164 atoms): 172 to 1,145 s each on 16 vCPUs (AMD EPYC, Intel Xeon).", "HSE06 single point in our DFT code, 4 runs (164 atoms): 485 to 807 s each on 16 vCPUs (AMD EPYC, Intel Xeon)."]}